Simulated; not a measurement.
{"formula": "Li4MgPt2In", "space_group": "P-4m2", "property": "Bader charges", "method": {"name": "r²SCAN, with Bader's analysis of the density", "program": "our DFT code", "known_error": "In our tests on over 100 crystals, our DFT code's and VASP's mean charges of an element differed by 0.01 e in the median, and by about 0.3 e at most, in perchlorates, where our DFT code's match a calculation with all the electrons."}, "notes": ["A Bader charge is not an oxidation state: in a salt it's usually smaller, and in an alloy it also counts how the atoms share the space.", "Our own script averages the atoms' charges, and gives any maximum of the density on a bond between two like atoms of a non-metal or metalloid to those atoms.", "Electrons between the atoms, as in an electride, count as an atom's unless the density has a maximum there.", "The values leave out spin–orbit coupling."], "structure": {"cell": {"a": 4.47, "c": 6.212}, "sites": [["Li", "1a", 0, 0, 0], ["Li", "1c", 0.5, 0.5, 0.5], ["Li", "2g", 0, 0.5, 0.2424], ["Mg", "1b", 0.5, 0.5, 0], ["Pt", "2g", 0, 0.5, 0.7526], ["In", "1d", 0, 0, 0.5]], "relaxed_in": "r²SCAN", "starting_structure": "a calculated one from the Open Quantum Materials Database"}, "values": {"mean_charges_e": {"Li": 0.85, "Mg": 1.44, "Pt": -2.47, "In": 0.09}, "mean_basin_volumes_Å3": {"Li": 3.5, "Mg": 7.2, "Pt": 39.8, "In": 23.1}}, "ground_state": {"method": "r²SCAN", "program": "our DFT code", "energy_above_hull_meV_per_atom": 6, "magnetic_order": "none"}, "run_times": {"this_property": ["Our DFT code, r²SCAN single point with Bader charges (8 atoms, 720 k-points): 32 s on 4 vCPUs (Intel Xeon)."]}}